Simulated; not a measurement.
{"series": "Core levels after adsorption of WCl5 on the metals, nitrides and oxides that meet in selective deposition", "what_changes": "the surface", "about": "These values are gathered from the members' own records, and the series may have further members that aren't given here. A pair of members is compared in the methods that have both. The methods disagree on it if two put it in opposite orders, each by more than any stated margin, and it's otherwise too close to tell if one is within that margin. Signs are counted likewise. A percentage is null where the mean size is within the margin. Agreement between methods doesn't show that they're right.", "quantities": [{"quantity": "W 4f7/2 binding energy from the Fermi level, in eV", "methods_and_checks": ["Plane-wave PAW DFT in VASP 6.6.1, as the difference of total energies with and without a core hole, corrected on a surface for the hole's periodic images. Each functional takes the same structure, which r²SCAN+rVV10 in our DFT code relaxed, mostly from a learned potential's proposal. Each element's binding energies are tied to one measured line, so the functionals' agreement on their size shows little, and it's their changes between members that test them. The runs have a frozen core, and on our test molecules r²SCAN's 2p shifts of Al, Si, P and S were on average 6 to 7% larger than all-electron PySCF's, by up to 0.6 eV, and some metals' were off by as large a share or more. A small shift whose initial- and final-state parts nearly cancel can be off by a larger one. A member with unlike atoms of an element gives the sort that its note names. Unless the quantity names an element, that atom can be of another element from one member to the next, as the one that binds comes first. Outside metals each face has its own zero, its vacuum level, so a change of binding energy between faces includes that of their potentials, and spectra wouldn't show it as it stands. Members can differ in their site and coverage, and their own records have the known errors."], "members": [{"member": "bare Cu(111)", "note": "4f7/2 of W in WCl5, bonded to 5 Cl, and to 3 Cu of the surface; its own record has a doubt; its sort is unchecked against measurements", "r²SCAN": 32.0, "RPBE": 32.0, "PBEsol": 31.99}, {"member": "bare Co(0001)", "note": "4f7/2 of W in WCl5, bonded to 5 Cl, and to 4 Co of the surface; its own record has a doubt; its sort is unchecked against measurements", "r²SCAN": 32.01, "RPBE": 32.18, "PBEsol": 32.18}, {"member": "bare Ru(0001)", "note": "4f7/2 of W in WCl5, bonded to 5 Cl, and to 3 Ru of the surface; its own record has a doubt; its sort is unchecked against measurements", "r²SCAN": 32.11, "RPBE": 32.02, "PBEsol": 32.0}, {"member": "Ru(0001), with a quarter layer of O in hcp hollows (2×2)", "note": "4f7/2 of W in WCl5, bonded to 5 Cl, and to O of the surface; its own record has a doubt; its sort is unchecked against measurements", "r²SCAN": 32.23, "RPBE": 32.31, "PBEsol": 32.34}, {"member": "bare Mo(110)", "note": "4f7/2 of W in WCl5, bonded to 5 Cl, and to 2 Mo of the surface; its sort is unchecked against measurements", "r²SCAN": 31.6, "RPBE": 31.65, "PBEsol": 31.66}, {"member": "Mo(110), with half a layer of O in threefold hollows (2×1)", "note": "4f7/2 of W in WCl5, bonded to 5 Cl, and to O of the surface; its own record has a doubt; its sort is unchecked against measurements", "r²SCAN": 32.37, "RPBE": 32.43, "PBEsol": 32.48}, {"member": "bare TiN(100)", "note": "4f7/2 of W in WCl5, bonded to 5 Cl, and to N of the surface; its own record has a doubt; its sort is unchecked against measurements", "r²SCAN": 32.18, "RPBE": 32.11, "PBEsol": 32.1}], "agreement": {"margin": 0.1, "all methods": {"on_each_member's_sign": {"agree": 7, "disagree": 0}, "on_each_pair's_order": {"agree": 15, "disagree": 0, "too_close_to_tell": 6}}, "RPBE against r²SCAN": {"on_each_member's_sign": {"agree": 7, "disagree": 0}, "on_each_pair's_order": {"agree": 15, "disagree": 0, "too_close_to_tell": 6}, "mean_difference": 0.0286, "mean_absolute_difference_as_percent_of_the_mean_size": 0.2, "mean_absolute_difference_in_changes_between_members_as_percent_of_their_mean_size": 38.8}, "PBEsol against r²SCAN": {"on_each_member's_sign": {"agree": 7, "disagree": 0}, "on_each_pair's_order": {"agree": 15, "disagree": 0, "too_close_to_tell": 6}, "mean_difference": 0.0357, "mean_absolute_difference_as_percent_of_the_mean_size": 0.3, "mean_absolute_difference_in_changes_between_members_as_percent_of_their_mean_size": 45.6}}}, {"quantity": "Cl 2p3/2 binding energy from the Fermi level, in eV", "methods_and_checks": ["Plane-wave PAW DFT in VASP 6.6.1, as the difference of total energies with and without a core hole, corrected on a surface for the hole's periodic images. Each functional takes the same structure, which r²SCAN+rVV10 in our DFT code relaxed, mostly from a learned potential's proposal. Each element's binding energies are tied to one measured line, so the functionals' agreement on their size shows little, and it's their changes between members that test them. The runs have a frozen core, and on our test molecules r²SCAN's 2p shifts of Al, Si, P and S were on average 6 to 7% larger than all-electron PySCF's, by up to 0.6 eV, and some metals' were off by as large a share or more. A small shift whose initial- and final-state parts nearly cancel can be off by a larger one. A member with unlike atoms of an element gives the sort that its note names. Unless the quantity names an element, that atom can be of another element from one member to the next, as the one that binds comes first. Outside metals each face has its own zero, its vacuum level, so a change of binding energy between faces includes that of their potentials, and spectra wouldn't show it as it stands. Members can differ in their site and coverage, and their own records have the known errors."], "members": [{"member": "bare Cu(111)", "note": "2p3/2 of Cl in WCl5, bonded to W, and to 2 Cu of the surface; its sort is unchecked against measurements", "r²SCAN": 198.5, "RPBE": 198.6, "PBEsol": 198.65}, {"member": "bare Co(0001)", "note": "2p3/2 of Cl in WCl5, bonded to W, and to 2 Co of the surface; its sort is unchecked against measurements", "r²SCAN": 199.05, "RPBE": 199.06, "PBEsol": 199.08}, {"member": "bare Ru(0001)", "note": "2p3/2 of Cl in WCl5, bonded to W, and to 2 Ru of the surface; its sort is unchecked against measurements", "r²SCAN": 198.92, "RPBE": 199.01, "PBEsol": 199.07}, {"member": "Ru(0001), with a quarter layer of O in hcp hollows (2×2)", "note": "2p3/2 of Cl in WCl5, bonded to W, and to 2 Ru of the surface; its sort is unchecked against measurements", "r²SCAN": 198.88, "RPBE": 199.02, "PBEsol": 199.11}, {"member": "bare Mo(110)", "note": "2p3/2 of Cl in WCl5, bonded to W, and to 3 Mo of the surface; its sort is unchecked against measurements", "r²SCAN": 199.48, "RPBE": 199.53, "PBEsol": 199.58}, {"member": "Mo(110), with half a layer of O in threefold hollows (2×1)", "note": "2p3/2 of Cl in WCl5, bonded to W, and to 3 Mo of the surface; its own record has a doubt; its sort is unchecked against measurements", "r²SCAN": 199.11, "RPBE": 199.16, "PBEsol": 199.24}, {"member": "bare TiN(100)", "note": "2p3/2 of Cl in WCl5, bonded to W, and to Ti of the surface; its sort is unchecked against measurements", "r²SCAN": 199.13, "RPBE": 199.1, "PBEsol": 199.09}], "agreement": {"margin": 0.1, "all methods": {"on_each_member's_sign": {"agree": 7, "disagree": 0}, "on_each_pair's_order": {"agree": 13, "disagree": 0, "too_close_to_tell": 8}}, "RPBE against r²SCAN": {"on_each_member's_sign": {"agree": 7, "disagree": 0}, "on_each_pair's_order": {"agree": 13, "disagree": 0, "too_close_to_tell": 8}, "mean_difference": 0.0586, "mean_absolute_difference_as_percent_of_the_mean_size": 0.0, "mean_absolute_difference_in_changes_between_members_as_percent_of_their_mean_size": 20.1}, "PBEsol against r²SCAN": {"on_each_member's_sign": {"agree": 7, "disagree": 0}, "on_each_pair's_order": {"agree": 13, "disagree": 0, "too_close_to_tell": 8}, "mean_difference": 0.107, "mean_absolute_difference_as_percent_of_the_mean_size": 0.1, "mean_absolute_difference_in_changes_between_members_as_percent_of_their_mean_size": 30.3}}}, {"quantity": "shift from the substrate's own line, of a surface atom that the species has changed, in eV", "methods_and_checks": ["Plane-wave PAW DFT in VASP 6.6.1, as the difference of total energies with and without a core hole, corrected on a surface for the hole's periodic images. Each functional takes the same structure, which r²SCAN+rVV10 in our DFT code relaxed, mostly from a learned potential's proposal. Each element's binding energies are tied to one measured line, so the functionals' agreement on their size shows little, and it's their changes between members that test them. The runs have a frozen core, and on our test molecules r²SCAN's 2p shifts of Al, Si, P and S were on average 6 to 7% larger than all-electron PySCF's, by up to 0.6 eV, and some metals' were off by as large a share or more. A small shift whose initial- and final-state parts nearly cancel can be off by a larger one. A member with unlike atoms of an element gives the sort that its note names. Unless the quantity names an element, that atom can be of another element from one member to the next, as the one that binds comes first. Outside metals each face has its own zero, its vacuum level, so a change of binding energy between faces includes that of their potentials, and spectra wouldn't show it as it stands. Members can differ in their site and coverage, and their own records have the known errors."], "members": [{"note": "2p3/2 of surface Cu bonded to 9 Cu, and to Cl and W of the species; its sort is unchecked against measurements", "r²SCAN": -0.08, "RPBE": -0.07, "PBEsol": -0.05}, {"note": "2p3/2 of surface Co bonded to 9 Co, and to Cl and W of the species; its own record has a doubt; its sort is unchecked against measurements", "r²SCAN": -0.14, "RPBE": -0.14, "PBEsol": -0.14}, {"note": "3d5/2 of surface Ru bonded to 9 Ru, and to Cl and W of the species; its sort is unchecked against measurements", "r²SCAN": -0.22, "RPBE": -0.19, "PBEsol": -0.17}, {"note": "3d5/2 of surface Ru bonded to O and 9 Ru, and to Cl of the species; its sort is unchecked against measurements", "r²SCAN": 0.14, "RPBE": 0.12, "PBEsol": 0.13}, {"note": "3d5/2 of surface Mo bonded to 10 Mo, and to Cl of the species; its sort is unchecked against measurements", "r²SCAN": -0.18, "RPBE": -0.2, "PBEsol": -0.19}, {"note": "3d5/2 of surface Mo bonded to O and 10 Mo, and to Cl of the species; its own record has a doubt; its sort is unchecked against measurements", "r²SCAN": 0.19, "RPBE": 0.15, "PBEsol": 0.14}, {"note": "2p3/2 of surface Ti bonded to 5 N, and to Cl of the species; its own record has a doubt; its sort is unchecked against measurements"}, {"note": "1s of surface O bonded to H and Si, and to W of the species; its own record has a doubt; its sort is unchecked against measurements", "r²SCAN": 1.19, "HSE06": 1.25}]}]}